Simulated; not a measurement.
{"subject": "A step of wet etching: the Si–O bond of Si(OSiH₃)₂(CH₃)–OSiH₃, attacked in water by H₂PO₄⁻, with 3 further water molecules", "context": "The cluster is a free molecule that stands for one site of a low-k organosilicate, with no lattice to hold it. The etchant is met in hot phosphoric acid. Clusters and etchants are crossed systematically, so this needn't be a workable etch, and one step's rate isn't a film's etch rate.", "cluster_smiles": "C[Si:1](O[SiH3])(O[SiH3])[O:2][SiH3]", "etchant_smiles": "[O-:3]P(O)(O)=O", "numbered_atoms": "1 is the centre, 2 leaves it, and 3 or an atom like it attacks. Protons on N, O, S and halogens are free to move, so the names are of the starting forms.", "total_charge": -1, "method": {"search": "A learned potential (OrbMol-v2), with a correction for the solvent that we fitted to DFT, searched at random for the complexes, intermediates and saddles, with protons passing directly or by way of the other molecules. It kept only paths on which the named etchant breaks the named bond, though a water may bind the centre too, and which leave the cluster's other bonds whole. So an attack by another of the molecules, on another bond or on a capping group may be faster. Most of that search ran on a quicker network that we taught to copy the potential, which then refined the lowest. All structures are closed shells, so no path by way of radicals, or of the solid's own electrons and holes, was searched.", "structures_and_vibrations": "B3LYP-D4 in PySCF, in a C-PCM continuum of water with SMD's radii (but at least 2 Å for metals), then converged the lowest candidates, followed each saddle downhill to both its ends by relaxations in short steps, and gave the vibrations, by differences of its forces. Its basis is def2-SVP on H to F, and def2-TZVP on heavier atoms without the main groups' f functions, with diffuse functions on N, chalcogens and halogens. Every structure, vibration and energy here is from DFT or beyond. ", "energies": "Final energies are single points by PySCF, in the def2-TZVPD basis with density fitting, in SMD's continuum of water at 25 °C, with SMD18's radii for Br and I and at least 2 Å for each metal. Elements past Kr have def2's scalar-relativistic core potentials, and there is no other relativity, no spin–orbit coupling and no counterpoise correction. The second continuum is C-PCM, with 1.2 times the van der Waals radii (1.32 Å for H, and at least 2.4 Å for metals) and no surface tensions. The values in a vacuum are on the same structures. There most ions with two or more negative charges don't bind their last electrons, which only the basis holds in. CCSD(T) is a composite estimate of its basis limit in a vacuum, with ωB97M-V's solvation energy added: Hartree–Fock in quadruple zeta, MP2's correlation extrapolated from triple and quadruple zeta (both by PySCF), and Psi4's DLPNO-CCSD(T) less its local MP2 in triple zeta, with its normal cut-offs, but for a tight one on pairs and looser ones on triples. The bases are jun-cc-pV(n+d)Z for H, B to F and Al to Cl, cc-pwCVnZ for the d block, and aug-cc-pwCVnZ less its highest diffuse shell for the heavier p block, with core potentials from Cu on. The d block's outer cores and the heavier p block's d shells are correlated, and other cores are frozen. On 14 small reactions of ours, the local approximation was 0.014 eV (0.6% of their mean size) from canonical CCSD(T) on average, and at most 0.04 eV (3%), and bound every complex a little too weakly.", "charges_and_bond_orders": "Charges, Wiberg's bond orders (both in intrinsic atomic orbitals) and frontier levels are ωB97M-V's in SMD. Atoms are numbered by their lines in that point's own structure, and angles are in degrees.", "free_energies": "A free energy adds to each method's energy the zero-point and thermal terms of a rigid rotor and harmonic oscillator, with Grimme's free-rotor entropy for soft modes, at 1 mol/L. Each state is the lowest arrangement that was found for it, with no symmetry number or entropy of conformers, so values are for one bond. Changes of conformer and of hydrogen bonds, the moves of protons away from an intermediate's centre or within the reactants' and products' complexes, and a metal's uptake of water are all taken to be fast.", "barriers_and_rates": "The barrier is the largest rise in free energy along the path, from the separate reactants, their complex, or any intermediate that is reached before that rise's top. B3LYP-D4, with estimated thermal terms, judges which minima off the path are so reached. But where such a minimum seemed deep enough to raise the barrier, and its way in lay within about 30 kJ/mol of that top, ωB97M-V at 25 °C settles it for all methods. Every method's barrier is along the path that is lowest by ωB97M-V, which needn't be its own lowest. Rates are Eyring's, with no tunnelling or recrossing. The continuum is that of pure water at 25 °C at every temperature, which is a rough stand-in for a hot or concentrated bath, and its own entropy is counted in the energy. Bringing molecules together costs a gas's entropy here, so a barrier from the separate reactants probably grows too fast with temperature, by roughly 15 kJ/mol in 100 K, and these rates give no reliable activation energy."}, "known_errors": "These calculations missed their check against measurements, in every method. On 31 measured rates of molecules in water, ωB97M-V's barriers are 13 kJ/mol (17%) off on average, which is over a hundredfold in rate. It orders 49 of 53 clearly different pairs of molecules' rates rightly, but its differences are about as far off as the measured ones are large. Against 19 etch rates of Si, Ge and their compounds, each taken as one site's barrier, it's 27 kJ/mol (30%) off, and orders only 16 of 21 clear pairs rightly, so it doesn't predict selectivities. Its 22 activation energies are 30 kJ/mol (51%) too low on average. No molecule tested an oxidation, fluoride's attack on Si, or any bond of Si or Ge but Si–O, and nothing tested HfO₂, ZrO₂, a low-k film or any III–V compound but AlN. For Si–O bonds, ωB97M-V's barriers are 13 kJ/mol (19%) too high on average for four methylsiloxanes with H₃O⁺ and OH⁻, but 30 (30%) too low against six etch rates of silica. In our own tests, three new searches in place of the one, with an earlier and less thorough way of following them up, moved 102 barriers by 4 kJ/mol (6%) on average, 13 of them by over 10, and by at most 26. Converging and vibrating the structures again in a triple-zeta basis on every atom moved 21 smaller cases' barriers by 1.2 kJ/mol (1.4%) on average, and by at most 4. The forces leave out the grid's response. Adding it, on a finer grid, moved 34 structures' free energies by 0.3 kJ/mol on average (0.4% of a typical barrier), and by at most 3.", "separate_reactants": {"about": "The zero of every level is the cluster alone at 1 mol/L, and the etchant together with its waters at 1 mol/L, each in the continuum.", "cluster": {"centre": "Si2", "centre's_charge": 1.84, "centre's_neighbours": [{"atoms": "Si2–O7", "group": "O(Si), which leaves", "length_ang": 1.637, "bond_order": 0.72, "charge": -1.01, "hydrogen_bonds_accepted": 0}, {"atoms": "Si2–C1", "group": "CH₃", "length_ang": 1.834, "bond_order": 0.82, "charge": -0.93, "angle_from_the_leaving_atom": 111}, {"atoms": "Si2–O3", "group": "O(Si)", "length_ang": 1.637, "bond_order": 0.72, "charge": -1.01, "hydrogen_bonds_accepted": 0, "angle_from_the_leaving_atom": 108}, {"atoms": "Si2–O5", "group": "O(Si)", "length_ang": 1.637, "bond_order": 0.72, "charge": -1.01, "hydrogen_bonds_accepted": 0, "angle_from_the_leaving_atom": 108}], "highest_filled_eV": -10.901, "lowest_empty_eV": 0.839}, "etchant_with_its_waters": {"molecules": "H₂PO₄⁻ + 3 H₂O", "highest_filled_eV": -10.132}}, "mechanism": "associative: the centre takes a new group, and the bond breaks afterwards", "lowest_path_found": [{"point": "the reactants' complex", "molecules": "Si₄CH₁₂O₃ + H₂PO₄⁻ + 3 H₂O", "free_energy_at_25_C_kJ_per_mol": {"ωB97M-V": 25.7, "PBE0-D3(BJ)": 24.6, "r²SCAN-D4": 24.0, "LC-ωPBE-D3(BJ)": 23.6, "ωB97M-V in C-PCM": 34.5}, "energy_without_thermal_terms_by_ωB97M-V_kJ_per_mol": -38.0, "centre": "Si2", "centre's_charge": 1.83, "centre's_neighbours": [{"atoms": "Si2–O7", "group": "O(Si), which leaves", "length_ang": 1.621, "bond_order": 0.75, "charge": -1.0, "hydrogen_bonds_accepted": 0}, {"atoms": "Si2–C1", "group": "CH₃", "length_ang": 1.837, "bond_order": 0.81, "charge": -0.94, "angle_from_the_leaving_atom": 112}, {"atoms": "Si2–O3", "group": "O(Si)", "length_ang": 1.64, "bond_order": 0.72, "charge": -1.0, "hydrogen_bonds_accepted": 1, "angle_from_the_leaving_atom": 107}, {"atoms": "Si2–O5", "group": "O(Si)", "length_ang": 1.653, "bond_order": 0.69, "charge": -1.0, "hydrogen_bonds_accepted": 1, "angle_from_the_leaving_atom": 109}], "imaginary_modes_counted_as_real_per_cm": ["10i"]}, {"point": "saddle 1", "what": "Between the two ends of its descents, Si2–O9 forms.", "unstable_mode_per_cm": "84i", "that_mode_mostly_changes": ["Si2–O9"], "free_energy_at_25_C_kJ_per_mol": {"ωB97M-V": 61.3, "PBE0-D3(BJ)": 68.8, "r²SCAN-D4": 66.5, "LC-ωPBE-D3(BJ)": 62.3, "ωB97M-V in C-PCM": 62.1}, "energy_without_thermal_terms_by_ωB97M-V_kJ_per_mol": -8.4, "centre": "Si2", "centre's_charge": 1.77, "centre's_neighbours": [{"atoms": "Si2–O7", "group": "O(Si), which leaves", "length_ang": 1.722, "bond_order": 0.58, "charge": -1.0, "hydrogen_bonds_accepted": 1}, {"atoms": "Si2–C1", "group": "CH₃", "length_ang": 1.853, "bond_order": 0.81, "charge": -0.9, "angle_from_the_leaving_atom": 100}, {"atoms": "Si2–O3", "group": "O(Si)", "length_ang": 1.672, "bond_order": 0.68, "charge": -0.99, "hydrogen_bonds_accepted": 1, "angle_from_the_leaving_atom": 96}, {"atoms": "Si2–O5", "group": "O(Si)", "length_ang": 1.647, "bond_order": 0.72, "charge": -1.0, "hydrogen_bonds_accepted": 0, "angle_from_the_leaving_atom": 96}, {"atoms": "Si2–O9", "group": "O(P)", "length_ang": 2.24, "bond_order": 0.23, "charge": -1.02, "hydrogen_bonds_accepted": 0, "angle_from_the_leaving_atom": 177}]}, {"point": "intermediate 1", "what": "an adduct", "molecules": "Si₄CH₁₄PO₇⁻ + 3 H₂O", "free_energy_at_25_C_kJ_per_mol": {"ωB97M-V": 55.2, "PBE0-D3(BJ)": 59.6, "r²SCAN-D4": 55.6, "LC-ωPBE-D3(BJ)": 55.3, "ωB97M-V in C-PCM": 47.4}, "energy_without_thermal_terms_by_ωB97M-V_kJ_per_mol": -15.8, "centre": "Si2", "centre's_charge": 1.76, "centre's_neighbours": [{"atoms": "Si2–O7", "group": "O(Si), which leaves", "length_ang": 1.767, "bond_order": 0.53, "charge": -1.02, "hydrogen_bonds_accepted": 0}, {"atoms": "Si2–C1", "group": "CH₃", "length_ang": 1.869, "bond_order": 0.79, "charge": -0.9, "angle_from_the_leaving_atom": 98}, {"atoms": "Si2–O3", "group": "O(Si)", "length_ang": 1.686, "bond_order": 0.66, "charge": -0.99, "hydrogen_bonds_accepted": 1, "angle_from_the_leaving_atom": 91}, {"atoms": "Si2–O5", "group": "O(Si)", "length_ang": 1.698, "bond_order": 0.65, "charge": -0.99, "hydrogen_bonds_accepted": 1, "angle_from_the_leaving_atom": 90}, {"atoms": "Si2–O12", "group": "O(P)", "length_ang": 1.89, "bond_order": 0.42, "charge": -0.99, "hydrogen_bonds_accepted": 0, "angle_from_the_leaving_atom": 174}]}, {"point": "saddle 2", "what": "Between the two ends of its descents, Si2–O7 breaks and H30 moves from O12 to O7.", "unstable_mode_per_cm": "210i", "that_mode_mostly_changes": ["O7–H30", "Si2–O7", "O12–H30"], "free_energy_at_25_C_kJ_per_mol": {"ωB97M-V": 76.2, "PBE0-D3(BJ)": 74.7, "r²SCAN-D4": 69.0, "LC-ωPBE-D3(BJ)": 74.3, "ωB97M-V in C-PCM": 66.9}, "energy_without_thermal_terms_by_ωB97M-V_kJ_per_mol": 10.2, "centre": "Si2", "centre's_charge": 1.77, "centre's_neighbours": [{"atoms": "Si2–O7", "group": "O(Si), which leaves", "length_ang": 2.159, "bond_order": 0.28, "charge": -0.98, "hydrogen_bonds_accepted": 1}, {"atoms": "Si2–C1", "group": "CH₃", "length_ang": 1.856, "bond_order": 0.81, "charge": -0.91, "angle_from_the_leaving_atom": 87}, {"atoms": "Si2–O3", "group": "O(Si)", "length_ang": 1.654, "bond_order": 0.71, "charge": -0.99, "hydrogen_bonds_accepted": 0, "angle_from_the_leaving_atom": 82}, {"atoms": "Si2–O5", "group": "O(Si)", "length_ang": 1.724, "bond_order": 0.59, "charge": -1.01, "hydrogen_bonds_accepted": 1, "angle_from_the_leaving_atom": 175}, {"atoms": "Si2–O9", "group": "O(P)", "length_ang": 1.685, "bond_order": 0.64, "charge": -0.97, "hydrogen_bonds_accepted": 0, "angle_from_the_leaving_atom": 85}], "other_changing_bonds": [{"atoms": "O7–H30", "length_ang": 1.367, "bond_order": 0.28}, {"atoms": "O12–H30", "length_ang": 1.092, "bond_order": 0.55}]}, {"point": "the products' complex", "molecules": "Si₃CH₁₀PO₆⁻ + SiH₄O + 3 H₂O", "free_energy_at_25_C_kJ_per_mol": {"ωB97M-V": 21.1, "PBE0-D3(BJ)": 17.9, "r²SCAN-D4": 18.3, "LC-ωPBE-D3(BJ)": 16.5, "ωB97M-V in C-PCM": 22.9}, "energy_without_thermal_terms_by_ωB97M-V_kJ_per_mol": -41.7, "centre": "Si2", "centre's_charge": 1.82, "centre's_neighbours": [{"atoms": "Si2–O7", "group": "OH(Si), which leaves", "length_ang": 4.593, "bond_order": 0, "charge": -0.95, "hydrogen_bonds_accepted": 0}, {"atoms": "Si2–C1", "group": "CH₃", "length_ang": 1.832, "bond_order": 0.83, "charge": -0.92}, {"atoms": "Si2–O3", "group": "O(Si)", "length_ang": 1.626, "bond_order": 0.74, "charge": -1.0, "hydrogen_bonds_accepted": 0}, {"atoms": "Si2–O5", "group": "O(Si)", "length_ang": 1.645, "bond_order": 0.71, "charge": -1.0, "hydrogen_bonds_accepted": 1}, {"atoms": "Si2–O9", "group": "O(P)", "length_ang": 1.645, "bond_order": 0.7, "charge": -0.98, "hydrogen_bonds_accepted": 0}]}], "barrier": {"at_25_C_kJ_per_mol": {"ωB97M-V": 76.2, "PBE0-D3(BJ)": 74.7, "r²SCAN-D4": 69.0, "LC-ωPBE-D3(BJ)": 74.3, "ωB97M-V in C-PCM": 66.9}, "range_over_the_methods_kJ_per_mol": 9.3, "that_range_as_percent_of_ωB97M-V's_barrier": 12, "by_ωB97M-V_it_runs": "from the separate reactants to saddle 2", "its_parts_by_ωB97M-V_kJ_per_mol": {"energy_in_a_vacuum": -128.7, "the_continuum": 138.9, "zero_point_energy": 3.1, "thermal_enthalpy": -3.7, "minus_T_times_entropy": 66.6}, "the_same_rise_by_the_structures'_B3LYP-D4_kJ_per_mol": 81.1}, "rates": [{"celsius": 25, "barrier_by_ωB97M-V_kJ_per_mol": 76.2, "log10_of_the_rate_per_second_with_1_mol_per_L_of_etchant": {"ωB97M-V": -0.5, "PBE0-D3(BJ)": -0.3, "r²SCAN-D4": 0.7, "LC-ωPBE-D3(BJ)": -0.2, "ωB97M-V in C-PCM": 1.1}, "log10_of_the_dilute_rate_constant_from_the_separate_reactants_by_ωB97M-V_L_per_mol_s": -0.5}, {"celsius": 80, "barrier_by_ωB97M-V_kJ_per_mol": 88.0, "log10_of_the_rate_per_second_with_1_mol_per_L_of_etchant": {"ωB97M-V": -0.2, "PBE0-D3(BJ)": 0.1, "r²SCAN-D4": 0.9, "LC-ωPBE-D3(BJ)": 0.1, "ωB97M-V in C-PCM": 1.2}}, {"celsius": 160, "barrier_by_ωB97M-V_kJ_per_mol": 105.2, "log10_of_the_rate_per_second_with_1_mol_per_L_of_etchant": {"ωB97M-V": 0.3, "PBE0-D3(BJ)": 0.4, "r²SCAN-D4": 1.1, "LC-ωPBE-D3(BJ)": 0.5, "ωB97M-V in C-PCM": 1.4}}], "net_reaction": {"about": "That bond's reaction with the neutral reagent, between separate molecules in the continuum with no explicit water, each at 1 mol/L but for water, which is pure. Against eight measured equilibria, ωB97M-V's net reactions are 28 kJ/mol (109%) too favourable for the four in which HF replaces a borate's OH, and 6 (47%) off on average for the rest.", "smiles": "C[Si](O[SiH3])(O[SiH3])O[SiH3] + O=P(O)(O)O >> C[Si](O[SiH3])(O[SiH3])OP(=O)(O)O + O[SiH3]", "free_energy_at_25_C_kJ_per_mol": {"ωB97M-V": 7.2, "PBE0-D3(BJ)": 9.1, "r²SCAN-D4": 9.4, "LC-ωPBE-D3(BJ)": 6.7, "CCSD(T)": 9.0, "ωB97M-V in C-PCM": 10.6}, "energy_without_thermal_terms_by_ωB97M-V_kJ_per_mol": -2.3}, "starts_in_the_search": 9639, "series": ["Si(OSiH₃)₂R–OSiH₃, in which what changes is the group R on the centre", "Si–OSiH₃, with OSiH₃ or CH₃ on the centre, in which what changes is the number of CH₃ groups on the centre", "Si(OSiH₃)₂(CH₃)–OSiH₃ with each etchant"], "structures_ang": {"the separate cluster": ["C -0.436 2.514 -1.015", "Si -0.142 0.832 -0.345", "O -1.552 0.116 0.077", "Si -2.288 -0.923 1.121", "O 0.814 0.897 0.982", "Si 1.932 0.108 1.898", "O 0.594 -0.116 -1.459", "Si 0.783 -1.652 -2.021", "H 0.515 2.979 -1.320", "H -0.908 3.155 -0.255", "H -1.099 2.469 -1.893", "H -1.984 -0.538 2.520", "H -1.806 -2.304 0.877", "H -3.748 -0.852 0.884", "H 2.375 1.025 2.972", "H 1.325 -1.108 2.493", "H 3.090 -0.284 1.059", "H -0.543 -2.267 -2.273", "H 1.557 -1.586 -3.281", "H 1.519 -2.465 -1.022"], "the reactants' complex": ["C 3.296 -0.776 1.097", "Si 1.528 -0.524 0.665", "O 1.046 -1.524 -0.542", "Si 1.399 -1.852 -2.129", "O 1.263 1.017 0.126", "Si 1.929 2.534 0.277", "O 0.549 -0.815 1.925", "Si -0.452 -0.288 3.119", "O -0.780 0.806 -1.753", "P -2.262 1.044 -1.163", "O -3.189 0.382 -2.145", "O -2.258 0.289 0.245", "O -2.487 2.499 -0.865", "O -1.478 3.616 1.391", "O -2.854 -2.272 -2.483", "O -1.722 -2.292 0.013", "H 3.606 -0.089 1.901", "H 3.940 -0.597 0.221", "H 3.461 -1.808 1.444", "H 2.418 -2.927 -2.180", "H 0.157 -2.305 -2.790", "H 1.928 -0.635 -2.788", "H 3.360 2.478 -0.103", "H 1.804 2.996 1.678", "H 1.187 3.424 -0.639", "H -1.732 -1.026 3.047", "H -0.692 1.167 2.979", "H 0.199 -0.551 4.424", "H -2.085 -2.418 -0.900", "H -2.084 -0.700 0.186", "H -1.193 2.881 1.953", "H -1.832 3.180 0.574", "H -0.065 0.991 -1.105", "H -2.164 -2.396 -3.151", "H -0.757 -2.225 -0.105", "H -2.982 -1.286 -2.425"], "saddle 1": ["C 1.436 0.727 1.109", "Si 0.024 -0.420 0.755", "O -0.909 -0.184 -0.613", "Si -0.917 -0.961 -2.080", "O -0.752 -1.210 1.975", "Si -1.942 -0.889 3.069", "O 0.876 -1.796 0.169", "Si 0.780 -3.386 0.596", "O -1.157 1.289 1.590", "P -2.088 2.323 0.992", "O -2.924 1.579 -0.167", "O -1.236 3.440 0.230", "O -3.033 3.022 1.908", "O 0.136 2.796 -1.928", "O 2.508 1.487 -2.182", "O 2.996 -1.117 -1.459", "H 2.400 0.284 0.822", "H 1.309 1.681 0.580", "H 1.458 0.949 2.187", "H 0.371 -0.790 -2.786", "H -1.999 -0.319 -2.862", "H -1.218 -2.403 -1.923", "H -3.214 -0.480 2.432", "H -2.183 -2.188 3.753", "H -1.530 0.087 4.102", "H 1.650 -4.134 -0.344", "H -0.604 -3.906 0.484", "H 1.270 -3.604 1.979", "H -2.364 0.842 -0.505", "H -0.684 3.116 -0.544", "H 0.964 2.252 -1.977", "H -0.439 2.459 -2.630", "H 3.174 1.994 -1.694", "H 2.658 0.546 -1.910", "H 2.249 -1.402 -0.883", "H 2.933 -1.680 -2.245"], "intermediate 1": ["C -0.595 -2.340 -0.578", "Si -0.662 -0.649 0.215", "O 0.731 0.013 0.896", "Si 1.098 0.313 2.478", "O -2.028 0.343 0.037", "Si -3.227 0.640 1.142", "O -1.245 -1.142 1.809", "Si -1.592 -2.430 2.732", "O 0.465 1.474 -3.456", "P -0.232 1.395 -2.138", "O -1.799 1.617 -2.323", "O -0.046 0.052 -1.429", "O 0.163 2.581 -1.168", "O 2.698 -0.122 -3.414", "O 3.060 0.128 -0.669", "O 2.695 2.796 -0.601", "H 0.397 -2.504 -1.028", "H -0.804 -3.172 0.109", "H -1.328 -2.385 -1.401", "H 0.093 1.190 3.122", "H 1.259 -0.928 3.273", "H 2.402 1.021 2.459", "H -4.131 1.603 0.461", "H -2.718 1.276 2.377", "H -4.014 -0.569 1.475", "H -2.730 -3.216 2.182", "H -0.430 -3.352 2.861", "H -1.966 -1.961 4.092", "H -2.238 1.220 -1.530", "H 2.909 -0.052 -1.626", "H 2.429 -1.006 -3.706", "H 1.884 0.434 -3.506", "H 2.192 -0.010 -0.231", "H 2.963 1.836 -0.636", "H 3.193 3.231 -1.310", "H 1.154 2.678 -0.969"], "saddle 2": ["C -1.782 0.929 -0.939", "Si -0.101 0.865 -0.154", "O 1.025 2.074 -0.220", "Si 2.403 2.382 -1.068", "O -0.560 1.224 1.468", "Si 0.107 2.273 2.543", "O 0.664 0.431 -2.126", "Si 0.168 0.898 -3.607", "O 0.511 -0.652 0.250", "P 0.852 -2.029 -0.423", "O -0.501 -2.586 -1.003", "O 1.728 -1.709 -1.667", "O 1.505 -2.939 0.558", "O 0.685 -2.502 3.146", "O -1.629 -1.057 2.652", "O -2.536 -2.465 0.562", "H -1.957 0.055 -1.582", "H -2.567 0.969 -0.172", "H -1.876 1.832 -1.565", "H 2.134 2.892 -2.432", "H 3.298 1.204 -1.130", "H 3.098 3.457 -0.313", "H 1.549 2.003 2.775", "H -0.613 2.088 3.829", "H -0.054 3.685 2.116", "H 1.301 0.837 -4.572", "H -0.915 0.020 -4.136", "H -0.351 2.291 -3.595", "H -1.304 -2.579 -0.366", "H 1.353 -0.745 -2.019", "H 0.519 -3.360 3.563", "H 1.004 -2.716 2.235", "H -1.290 -0.225 2.249", "H -0.815 -1.568 2.878", "H -2.811 -3.331 0.900", "H -2.241 -1.946 1.364"], "the products' complex": ["C 1.522 2.208 -0.012", "Si 0.048 1.123 -0.074", "O -0.977 1.517 -1.273", "Si -2.016 1.130 -2.490", "O -0.784 1.230 1.341", "Si -2.330 1.579 1.827", "O 1.288 -1.398 -3.708", "Si 2.248 -0.096 -3.403", "O 0.537 -0.437 -0.257", "P -0.142 -1.890 -0.407", "O -1.547 -1.759 0.321", "O -0.428 -2.123 -1.863", "O 0.759 -2.856 0.307", "O 2.426 -1.801 2.143", "O 0.547 -0.290 3.438", "O -1.485 -2.016 2.930", "H 1.214 3.255 0.139", "H 2.171 1.915 0.828", "H 2.106 2.146 -0.942", "H -2.991 0.117 -2.025", "H -1.265 0.609 -3.654", "H -2.732 2.368 -2.875", "H -3.308 0.826 1.010", "H -2.578 3.033 1.680", "H -2.441 1.188 3.249", "H 1.453 1.137 -3.177", "H 3.114 -0.310 -2.214", "H 3.104 0.090 -4.599", "H -1.526 -1.848 1.328", "H 0.633 -1.680 -3.001", "H 1.844 -2.196 1.439", "H 3.078 -1.272 1.659", "H 0.231 0.360 2.784", "H 1.278 -0.777 2.980", "H -2.292 -1.684 3.352", "H -0.761 -1.399 3.219"]}, "run_times": ["search by a learned potential (OrbMol-v2) plus a model of solvation (36 atoms): 546 s on 32 vCPUs (AMD EPYC).", "convergence of saddles, with the descents to their ends, by B3LYP-D4 in C-PCM water, in PySCF, 2 runs (36 atoms): 1,288 to 1,650 s each on 16 vCPUs (AMD EPYC, Intel Xeon).", "relaxation of the lowest candidates by B3LYP-D4 in C-PCM water, in PySCF, 3 runs (36 atoms): 775 to 913 s each on 16 vCPUs (AMD EPYC).", "vibrations by B3LYP-D4 in C-PCM water, in PySCF, 10 runs (36 atoms): 698 to 1,836 s each on 32 vCPUs (AMD EPYC, Intel Xeon).", "search by a learned potential (OrbMol-v2) plus a model of solvation, 3 runs (16 to 22 atoms): 353 to 474 s each on 16 vCPUs (AMD EPYC).", "relaxation of the lowest candidates by B3LYP-D4 in C-PCM water, in PySCF, 2 runs (20 to 22 atoms): 205 to 529 s each on 8 vCPUs (AMD EPYC).", "vibrations by B3LYP-D4 in C-PCM water, in PySCF, 3 runs (16 to 22 atoms): 207 to 567 s each on 16 vCPUs (AMD EPYC, Intel Xeon).", "relaxation of the lowest candidates by B3LYP-D4 in C-PCM water, in PySCF, 3 runs (6 to 16 atoms): 17 to 199 s each on 4 vCPUs (AMD EPYC).", "search by a learned potential (OrbMol-v2) plus a model of solvation, 2 runs (6 to 8 atoms): 18 to 161 s each on 4 vCPUs (AMD EPYC).", "vibrations by B3LYP-D4 in C-PCM water, in PySCF, 2 runs (6 to 8 atoms): 21 to 79 s each on 4 vCPUs (AMD EPYC).", "def2-TZVPD single points in PySCF, in four functionals in SMD water, and in ωB97M-V also in C-PCM and a vacuum, 5 runs (36 atoms): 1,226 to 1,676 s each on 8 vCPUs (AMD EPYC, Intel Xeon).", "def2-TZVPD single points in PySCF, in four functionals in SMD water, and in ωB97M-V also in C-PCM and a vacuum, 5 runs (6 to 22 atoms): 39 to 612 s each on 4 vCPUs (AMD EPYC)."]}